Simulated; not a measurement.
{"formula": "Cu3Co3Te2O12", "space_group": "I2_13", "property": "magnetic ground state among collinear orders", "method": {"name": "r²SCAN+U (U = 2.3 eV on Co)", "program": "dft", "known_error": "On oxides and halides with a U in our tests, it told rightly whether a magnet has a net moment or is an antiferromagnet in 158 of 184, missed measured ordered moments by 0.3 μB on average, and gave an order to 10 of 11 that really have none. Its competing phases and elements may have used any of our builds. Put on one zero, their energies agreed within 0.13 meV per atom in nine of ten, but about one magnetic run in fifty ended in another state."}, "notes": ["The moments are spins alone, and a site's is that within a sphere whose radius is about 0.4 of its atom's shortest bond.", "The values with spin–orbit coupling rest on a further run, with no atom moved and the spins started along c. All the others leave it out.", "r²SCAN binds monovalent Cu in oxides too weakly against divalent Cu and the metal, by about 0.1 eV for each Cu atom in our test against measurement. So it makes Cu₂O unstable against CuO and Cu, though the real one is stable."], "caution": "Some of these results are doubtful; see the notes after them.", "values": {"magnetic_order": "ferrimagnetic", "kind_of_order_is_decided_in_this_method": false, "net_moment_μB_per_formula_unit": 6.0, "magnetisation_T": 0.32, "site_moments_μB": {"Cu": -0.68, "Co": 2.59}, "with_spin_orbit": {"sizes_of_spin_moments_μB": {"Cu": 0.68, "Co": 2.58}, "net_spin_moment_μB_per_formula_unit": 6.0}, "without_it_on_the_same_k_points": {"sizes_of_spin_moments_μB": {"Cu": 0.68, "Co": 2.59}, "net_spin_moment_μB_per_formula_unit": 6.0}, "list_of_orders": [{"order": "the ground state's order (spins opposed in all of the Co–Cu pairs at 3.17 Å and all at 3.21 Å)", "energy_meV_per_magnetic_atom": -11.1}, {"order": "spins opposed in 5/6 of the Co–Cu pairs at 3.17 Å and 5/6 at 3.21 Å", "energy_meV_per_magnetic_atom": -11.0}, {"order": "spins opposed in 5/6 of the Co–Cu pairs at 3.17 Å and half at 3.21 Å", "energy_meV_per_magnetic_atom": -10.3}, {"order": "spins opposed in 2/3 of the Co–Cu pairs at 3.17 Å and 2/3 at 3.21 Å", "energy_meV_per_magnetic_atom": -9.8}, {"order": "parallel spins", "energy_meV_per_magnetic_atom": 0}]}, "structure": {"cell": {"a": 9.592}, "sites": [["Cu", "12b", 0.4702, 0, 0.25], ["Co", "12b", 0.965, 0, 0.25], ["Te", "8a", 0.2543, 0.2543, 0.2543], ["O", "24c", 0.1069, 0.3759, 0.8264], ["O", "24c", 0.1134, 0.1295, 0.3329]], "relaxed_in": "r²SCAN+U (U = 2.3 eV on Co)", "starting_structure": "a calculated one from the Materials Project"}, "ground_state": {"method": "r²SCAN+U", "program": "dft", "energy_above_hull_meV_per_atom": 18}, "notes_on_the_results": {"notes": ["By their coarse meshes of k-points, the list's energies can be several meV off.", "The magnetic order is undecided, since the lowest states are too close to rank with confidence. One of them has a net moment of 3.0 μB per formula unit, and the values are for another. Spins are opposed in all of the Co–Cu pairs at 3.18 Å and in all at 3.21 Å.", "This is the lowest state found from 25 collinear starts. The list's distances and energies, per Cu or Co atom, are from rougher runs with fewer k-points, on the structure relaxed from parallel spins. With the two compared states relaxed and with the full k-points, this state lies 11.8 meV per Cu or Co atom below parallel spins. The list leaves out further states, from −9.4 up.", "The electrons with a U may settle in several states, and this is the lowest that a search found in this cell. A run that starts from free atoms' orbitals, with high parallel spins, ends instead in another insulating state. That lies 14 meV per atom above the lowest state that a search of the orbitals finds, with both on a starting guess that a learned potential had relaxed and DFT hadn't.", "The crystal has moments on Cu, which has no U, and in our tests on such compounds the gap in r²SCAN+U was typically a third of HSE06's."]}}